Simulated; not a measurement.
{"formula": "Ru3Ge7", "space_group": "Im-3m", "property": "Mössbauer parameters", "of": {"nucleus": "99Ru"}, "method": {"name": "r²SCAN", "program": "dft", "known_error": "In our tests its isomer shifts missed 11 measured ones by 0.06 mm/s on average, of a range of 1.9."}, "notes": ["The parameters are for atoms at rest. Velocities are for the γ ray of 89.4 keV. The coupling is eQVzz, for the excited level's tabulated quadrupole moment Q of +231 mb (Stone, IAEA, INDC(NDS)-0833, 2021).", "The isomer shift is against Ru metal, from the density at the nucleus by a straight line that is fitted to the measured shifts of 11 sites. Four of those are complex ions, which we calculated in salts of our own choice. We haven't compared this nucleus's calculated couplings with measured ones."], "values": {"sites": {"Ru": {"isomer_shift_mm_per_s": -0.38, "quadrupole_coupling_mm_per_s": -0.68, "Vzz_1e21_V_per_m2": -8.77, "asymmetry": 0, "Vzz_axis": "along ⟨100⟩ (towards a neighbouring Ru)"}}}, "structure": {"cell": {"a": 8.678}, "sites": [["Ru", "12e", 0.3423, 0, 0], ["Ge", "12d", 0.25, 0, 0.5], ["Ge", "16f", 0.1609, 0.1609, 0.1609]], "relaxed_in": "r²SCAN", "starting_structure": "a calculated one from the Alexandria database"}, "ground_state": {"method": "r²SCAN", "program": "dft", "energy_above_hull_meV_per_atom": 88, "magnetic_order": "none"}, "notes_on_the_results": {"notes": ["By Löwdin's projections, Ru's d orbitals hold 7.53 electrons, and dxy + dx²−y² − (dxz + dyz)/2 − dz² is −0.04, with z along the axis of Vzz. These counts move charge from anions to cations, so they compare only between sites with like neighbours, and to about 0.03 electron. A positive imbalance makes Vzz more positive, but uneven p orbitals, which aren't counted, often outweigh it."]}, "run_times": {"this_property": ["r²SCAN single point with electric field gradients (20 atoms, 9×9×9 k-mesh): 11 s on 16 vCPUs (AMD EPYC).", "r²SCAN single point with electric field gradients (20 atoms, 7×7×7 k-mesh): 23 s on 4 vCPUs (AMD EPYC).", "r²SCAN single point (20 atoms, 7×7×7 k-mesh): 33 s on 4 vCPUs (AMD EPYC).", "Together these used 6.7 vCPU-minutes."]}}